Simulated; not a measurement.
{"formula": "Fr2SnPo3", "space_group": "C2/m", "property": "electric field gradients and quadrupole couplings", "method": {"name": "r²SCAN+rVV10", "program": "dft", "known_error": "In our tests on 74 crystals, 83 quadrupole couplings of various elements lay typically 10% from the measured ones, and within 25% four times in five, though small ones can be far off."}, "notes": ["The gradients are for atoms at rest. Vzz is the tensor's principal value of largest size. A site's number counts its element's sites in the structure's order.", "Spin–orbit coupling is left out, which can move the gradients at and beside Sn and Po. In our tests it moved some heavy elements' by next to nothing, and Bi's in Bi₂Se₃ by over half.", "The remaining notes are on the crystal's structure and ground state.", "Nearly all the compounds of Fr and Po from which the hull is built are copies of like elements' compounds, so a missing competing phase is likelier than usual.", "The ground state's two gaps alone don't show whether spin–orbit coupling has inverted the bands.", "Without spin–orbit coupling, the gap in r²SCAN+rVV10 of a compound of Pb, Bi or Po can be far wider than the real one, as it is in PbTe and Bi₂Te₃.", "With spin–orbit coupling a gap in r²SCAN+rVV10 is usually too narrow, unless the bands are inverted, so it needn't be nearer the real one than the gap without."], "values": {"sites": {"Fr1": {"Vzz_1e21_V_per_m2": 12.0, "asymmetry": 0.34, "Vzz_axis": "at 48° to its shortest bond (to Po)"}, "Fr2": {"Vzz_1e21_V_per_m2": 17.3, "asymmetry": 0.52, "Vzz_axis": "at 63° to its shortest bond (to Po)"}, "Sn": {"Vzz_1e21_V_per_m2": -10.3, "asymmetry": 0.72}, "Po1": {"Vzz_1e21_V_per_m2": -110, "asymmetry": 0.34}, "Po2": {"Vzz_1e21_V_per_m2": 132, "asymmetry": 0.14}, "Po3": {"Vzz_1e21_V_per_m2": 152, "asymmetry": 0.0}}}, "structure": {"cell": {"a": 14.887, "b": 8.039, "c": 11.22, "beta": 118.34}, "sites": [["Fr", "4i", 0.1073, 0, 0.3752], ["Fr", "4i", 0.2971, 0, 0.1505], ["Sn", "4i", 0.3858, 0, 0.8056], ["Po", "4g", 0, 0.235, 0], ["Po", "4i", 0.184, 0, 0.7586], ["Po", "4i", 0.4154, 0, 0.5754]], "relaxed_in": "r²SCAN+rVV10", "starting_structure": "a guess, made by putting other elements into another crystal's structure, with its cell estimated from like compounds, by learned potentials and a fit to DFT's volumes"}, "ground_state": {"method": "r²SCAN+rVV10", "program": "dft", "energy_above_hull_meV_per_atom": 28, "magnetic_order": "none"}, "notes_on_the_results": {"notes": ["We haven't compared a gradient at Fr1, Fr2, Po1, Po2 and Po3 with measurement, so the known error doesn't cover it."]}, "run_times": {"this_property": ["r²SCAN+rVV10 single point with electric field gradients (12 atoms, 72 k-points): 19 s on 16 vCPUs (AMD EPYC)."]}}